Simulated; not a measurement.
{"formula": "Rh17S15", "space_group": "Pm-3m", "property": "orbital make-up of the electronic states", "method": {"name": "r²SCAN, with Löwdin's projections of the states", "program": "our DFT code", "known_error": "In our tests on 61 crystals, our DFT code and VASP agreed within 0.05 eV on a centre and 1 point on a share nine times in ten, but another choice of orbitals often changes a share by 10 to 60% of itself, and typically moves a centre by 0.1 eV, or by 0.3 for an early metal's d and 0.7 for a metal's p."}, "notes": ["Our DFT code projects the states on free atoms' orbitals, made orthogonal by Löwdin's method, and our own script averages over energy, so counts and shares are approximate.", "A shell's centre is the mean energy of the middle 80% of its filled states, over all its element's atoms, and its marks are the means around their 10% and 90% points. Its count includes its share of the bonds, so a formally empty shell has one too.", "Energies are from the Fermi level, and states are counted down to −12 eV, or −17 for S 3p. A shell may have gaps between its marks, so its centre is a mean and needn't be a level. Weight in a distant band can pull a mark far out, and the centre too.", "Densities of states are of both spins, and are converged to about 5%, except beside narrow peaks and in dips. Those at the Fermi level are averaged over about 0.1 eV, so beside a steep edge they take in its tail.", "The rest of the states lies in shells that aren't named, such as most elements' outer s, or in no orbital, as between the atoms. Most metals' empty p shells aren't projected on, so their neighbours' counts and shares take in part of that weight."], "structure": {"cell": {"a": 9.944}, "sites": [["Rh", "1a", 0, 0, 0], ["Rh", "3c", 0, 0.5, 0.5], ["Rh", "6f", 0.2602, 0.5, 0.5], ["Rh", "24m", 0.1432, 0.1432, 0.3573], ["S", "6e", 0.237, 0, 0], ["S", "12i", 0, 0.3302, 0.3302], ["S", "12j", 0.5, 0.2704, 0.2704]], "relaxed_in": "r²SCAN", "starting_structure": "a calculated one from the Materials Project"}, "values": {"filled_shells": {"Rh 4d": {"electrons_per_atom": 8.1, "centre_eV": -2.79, "lower_mark_eV": -6.1, "upper_mark_eV": -0.9}, "S 3p": {"electrons_per_atom": 4.3, "centre_eV": -5.22, "lower_mark_eV": -7.3, "upper_mark_eV": -1.7}}, "states_at_the_fermi_level_per_eV_per_atom": 0.44, "mean_states_per_eV_per_atom_in_ranges_from_the_fermi_level": {"−1.5 to 0 eV": 0.77, "−0.3 to 0 eV": 0.45, "0 to 0.3 eV": 0.37, "0 to 1.5 eV": 0.48}, "shares_at_the_fermi_level_percent": {"Rh 4d": 71, "S 3p": 24, "the rest": 6}, "states_at_the_fermi_level_per_eV_per_atom_of_its_element": {"Rh 4d": 0.59, "S 3p": 0.23}}, "ground_state": {"method": "r²SCAN", "program": "our DFT code", "energy_above_hull_meV_per_atom": 0, "magnetic_order": "none"}, "notes_on_the_results": {"notes": ["Within 1.5 eV of the Fermi level the density of states, per eV and atom and averaged over about 0.1 eV, is highest (1.31) at −1.15 eV. Within 1.5 eV of the Fermi level it is lowest (0.27) at the upper end of that range."]}, "run_times": {"this_property": ["Our DFT code, r²SCAN single point with density of states (64 atoms, 4×4×4 k-mesh, 7×7×7 k-mesh for the density of states): 2.5 min on 16 vCPUs (AMD EPYC)."]}}